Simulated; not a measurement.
{"formula": "LiAg2PO4", "space_group": "I-4", "property": "electric field gradients and quadrupole couplings", "method": {"name": "r²SCAN", "program": "dft", "known_error": "In our tests on 74 crystals, 83 quadrupole couplings of various elements lay typically 10% from the measured ones, and within 25% four times in five, though small ones can be far off."}, "notes": ["The gradients are for atoms at rest. Vzz is the tensor's principal value of largest size. A coupling is the size of eQVzz/h, for the isotope's tabulated quadrupole moment Q (Stone, IAEA, INDC(NDS)-0833, 2021). A site's number counts its element's sites in the structure's order.", "The remaining notes are on the crystal's structure and ground state.", "r²SCAN puts Cu's and Ag's filled d levels too high, so such a compound's gap is typically 0.8 to 1.5 eV too narrow, and can close."], "structure": {"cell": {"a": 4.894, "c": 8.171}, "sites": [["Li", "2a", 0, 0, 0], ["Ag", "2b", 0, 0, 0.5], ["Ag", "2c", 0, 0.5, 0.25], ["P", "2d", 0, 0.5, 0.75], ["O", "8g", 0.1399, 0.2832, 0.8594]], "relaxed_in": "r²SCAN", "starting_structure": "a calculated one from the Alexandria database"}, "values": {"sites": {"Li": {"Vzz_1e21_V_per_m2": -0.048, "asymmetry": 0.0, "Vzz_axis": "along c", "isotope": "7Li", "quadrupole_coupling_size_MHz": 0.046, "highest_NQR_line_MHz": 0.023}, "Ag1": {"Vzz_1e21_V_per_m2": 4.14, "asymmetry": 0.0}, "Ag2": {"Vzz_1e21_V_per_m2": 10.2, "asymmetry": 0.0}, "P": {"Vzz_1e21_V_per_m2": 0.01, "asymmetry": 0.0}, "O": {"Vzz_1e21_V_per_m2": 8.2, "asymmetry": 0.08, "isotope": "17O", "quadrupole_coupling_size_MHz": 5.08, "highest_NQR_line_MHz": 1.52}}}, "ground_state": {"method": "r²SCAN", "program": "dft", "energy_above_hull_meV_per_atom": 10, "magnetic_order": "none"}, "run_times": {"this_property": ["r²SCAN single point with electric field gradients (8 atoms, 432 k-points): 13 s on 4 vCPUs (Intel Xeon)."]}}